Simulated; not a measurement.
{"formula": "BaMg2Au", "space_group": "Cmcm", "property": "electric field gradients and quadrupole couplings", "method": {"name": "r²SCAN", "program": "dft", "known_error": "These runs use's own PAW data, which differ from the ground state's."}, "notes": ["The gradients are for atoms at rest. Vzz is the tensor's principal value of largest size. A coupling is the size of eQVzz/h, for the isotope's tabulated quadrupole moment Q (Stone, IAEA, INDC(NDS)-0833, 2021).", "Spin–orbit coupling is left out, which can move the gradients at and beside Au. In our tests it moved some heavy elements' by next to nothing, and Bi's in Bi₂Se₃ by over half."], "caution": "Some of these results are doubtful; see the notes after them.", "values": {"sites": {"Ba": {"Vzz_1e21_V_per_m2": 6.55, "asymmetry": 0.79, "isotope": "137Ba", "quadrupole_coupling_size_MHz": 37.4, "highest_NQR_line_MHz": 20.6}, "Mg": {"Vzz_1e21_V_per_m2": 1.25, "asymmetry": 0.52, "isotope": "25Mg", "quadrupole_coupling_size_MHz": 5.99, "highest_NQR_line_MHz": 1.72}, "Au": {"Vzz_1e21_V_per_m2": 26.8, "asymmetry": 0.64, "Vzz_axis": "along b", "isotope": "197Au", "quadrupole_coupling_size_MHz": 355, "highest_NQR_line_MHz": 189}}}, "structure": {"cell": {"a": 4.515, "b": 11.964, "c": 8.431}, "sites": [["Ba", "4c", 0, 0.0481, 0.25], ["Mg", "8f", 0, 0.3264, 0.0611], ["Au", "4c", 0, 0.7716, 0.25]], "relaxed_in": "r²SCAN", "starting_structure": "a calculated one from the Open Quantum Materials Database"}, "ground_state": {"method": "r²SCAN", "program": "dft", "energy_above_hull_meV_per_atom": 0, "magnetic_order": "none"}, "notes_on_the_results": {"notes": ["By Löwdin's projections in the DFT code, Au's d orbitals hold 9.78 electrons, and dxy + dx²−y² − (dxz + dyz)/2 − dz² is +0.01, with z along the axis of Vzz. These counts move charge from anions to cations, so they compare only between sites with like neighbours, and to about 0.03 electron. A positive imbalance makes Vzz more positive, but uneven p orbitals, which aren't counted, often outweigh it.", "The gradient at Au is less sure than the known error says. Those of linear gold(I) were 11 to 38% too small, and those of square-planar gold(III) up to 1.9 mm/s off, most of all where the measured one is near zero.", "At Ba and Mg, a coarser mesh of k-points may change the gradient by up to a quarter, or by 0.04 × 10²¹ V/m² where it is small."]}, "run_times": {"this_property": ["r²SCAN single point with electric field gradients (8 atoms, 1,764 k-points): 1.8 min on 4 vCPUs (Intel Xeon).", "r²SCAN single point with electric field gradients on a coarser k-mesh as a check (8 atoms, 864 k-points): 31 s on 4 vCPUs (Intel Xeon).", "r²SCAN single point (8 atoms, 432 k-points): 45 s on 4 vCPUs (AMD EPYC).", "Together these used 12 vCPU-minutes."]}}